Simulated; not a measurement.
{"formula": "Na3OsO4(OH)2", "space_group": "P2_1/m", "property": "altermagnetism and spin splitting", "method": {"name": "r²SCAN", "program": "dft", "known_error": "Its classing of a given order agreed with a second analysis for all 137 antiferromagnets in our tests, so it is as sure as the calculated order and structure."}, "notes": ["The values leave out spin–orbit coupling.", "The remaining notes are on the crystal's structure and ground state.", "The magnetic orders were compared without spin–orbit coupling, which is strong on Os, and can change which is lowest.", "r²SCAN can choose the wrong magnetic order, or give one to a crystal that really has none."], "caution": "The crystal's structure or ground state is in some doubt; see the notes after the results.", "structure": {"cell": {"a": 5.72, "b": 9.213, "c": 5.906, "beta": 118.01}, "sites": [["Na", "2e", 0.0179, 0.25, 0.4799], ["Na", "4f", 0.4542, 0.0726, 0.2492], ["Os", "2e", 0.7824, 0.25, 0.8789], ["O", "2e", 0.1322, 0.25, 0.0166], ["O", "2e", 0.4634, 0.25, 0.6077], ["O", "4f", 0.1776, 0.5821, 0.3541], ["O", "4f", 0.2572, 0.6085, 0.9283], ["H", "4f", 0.0149, 0.5288, 0.2505]], "relaxed_in": "r²SCAN", "starting_structure": "a measured one from the Crystallography Open Database"}, "values": {"is_altermagnet": false, "largest_spin_moment_within_a_sphere_μB": 0.36}, "ground_state": {"method": "r²SCAN", "program": "dft", "energy_above_hull_meV_per_atom": 0, "magnetic_order": "antiferromagnetic"}, "notes_on_the_results": {"notes": ["In the calculated order, spins are parallel out to 5.11 Å, and opposed in all of the Os–Os pairs at 5.72 Å and in all at 5.91 Å. The real crystal's pattern can be another.", "It isn't an altermagnet, since a translation takes one spin's atoms to the other's, which makes the two spins' bands the same at every k-point. None of the orders that were searched is one.", "The remaining notes are on the crystal's structure and ground state.", "Without a U, the gap in r²SCAN of a compound with moments on an open d shell can be several times too narrow."]}}